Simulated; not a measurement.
{"formula": "LiCoPO4", "space_group": "C2/c", "property": "phonon spectrum", "method": {"name": "harmonic phonons by finite displacements in r²SCAN+U", "program": "The DFT code for the forces and phonopy 4.13 for the interpolation, with our own scripts for the force constants and sums", "known_error": "In our tests of r²SCAN on magnetic insulators, mostly with a U, the highest optical frequency at Γ, without any longitudinal shift, was typically 1% from the measured one and at worst 35% (17 crystals), and the entropy, which lacks the spins' part, up to 22% too low (4)."}, "notes": ["The force constants are from frozen waves at 6 distinct wavevectors, on a superlattice that is at least 9 Å across.", "The LO–TO splitting is from Born charges and ε∞ found by perturbation theory with PBEsol+U, on the crystal as relaxed in PBEsol+U, with a U of 3.32 eV on Co, so the longitudinal modes and the highest frequency are less sure than the rest.", "The optical frequencies at Γ are without the shift of the longitudinal modes.", "On a superlattice under 10 Å across the displacements may be off by 5% or more, since it has few of the long waves on which they rest.", "The sums over the modes are given whether or not the crystal survives to each temperature, and leave out anharmonicity, thermal expansion and the spins' part.", "An instability between the calculated wavevectors could be missed, as could a weak one to a uniform strain.", "The Debye temperature is that of a Debye spectrum with the same mean frequency, and can lie far from the usual one, which rests on the sound waves.", "The dispersion's lines are in the reciprocal axes of the conventional cell, and run from Γ up to the wave that doubles the primitive cell. A point with * is interpolated, which is least sure for the lowest branches, and can make a real mode imaginary. At ζ = 0 the longitudinal modes have their shift for that direction. On a superlattice under 10 Å across, a low mode with * can be off by half or more, as one was in our test of HfVGe.", "Wavevectors q are in the reciprocal axes of the conventional cell. After ≡ comes the shortest equivalent one.", "The remaining notes are on the crystal's structure and ground state.", "In our tests on oxides, the gap in r²SCAN with a U missed measured ones by 0.5 eV on average, and was about as often too wide as too narrow.", "r²SCAN+U can choose the wrong magnetic order, or give one to a crystal that really has none.", "With a U, an order of the d orbitals can distort a crystal far more than it really does."], "caution": "Some of these results are doubtful; see the notes after them.", "values": {"has_imaginary_modes": false, "highest_frequency_cm-1": 1155, "optical_frequencies_at_gamma_cm-1": [144, 147, 165, 176, 182, 220, 221, 228, 237, 241, 247, 251, 252, 283, 302, 357, 362, 365, 379, 438, 442, 448, 467, 474, 505, 529, 555, 586, 598, 608, 632, 903, 924, 930, 934, 1022, 1048, 1067, 1111], "highest_longitudinal_frequency_at_gamma_cm-1": 1155, "frequencies_at_zone_boundary_cm-1": {"q = (0, 0, 1/2)": [92, 92, 110, 110, 159, 159, 172, 172, 221, 221, 234, 234, 262, 262, 280, 280, 293, 293, 354, 354, 391, 391, 430, 430, 437, 437, 484, 484, 544, 544, 611, 611, 636, 636, 916, 916, 930, 930, 1029, 1029, 1144, 1144], "q = (1, 0, 0) ≡ (0, 1, 0)": [96, 133, 144, 151, 152, 171, 183, 185, 193, 198, 216, 224, 233, 234, 250, 264, 276, 287, 298, 350, 388, 393, 449, 470, 476, 480, 483, 499, 522, 566, 588, 610, 629, 630, 909, 937, 941, 943, 1065, 1075, 1100, 1134], "q = (1, 0, 1/2) ≡ (0, 1, 1/2)": [106, 106, 152, 152, 183, 183, 184, 184, 214, 214, 222, 222, 228, 228, 279, 279, 280, 280, 312, 312, 411, 411, 436, 436, 460, 460, 488, 488, 549, 549, 599, 599, 631, 631, 925, 925, 942, 942, 1086, 1086, 1100, 1100], "q = (1/2, 1/2, 0)": [121, 125, 126, 138, 168, 172, 174, 188, 202, 229, 232, 243, 248, 254, 268, 270, 283, 318, 326, 339, 386, 392, 433, 454, 462, 474, 485, 487, 551, 552, 582, 589, 625, 638, 918, 925, 943, 982, 1044, 1085, 1086, 1112], "q = (1/2, 1/2, 1/2)": [131, 134, 155, 158, 165, 167, 209, 210, 215, 215, 236, 237, 260, 260, 264, 270, 283, 284, 335, 336, 400, 402, 420, 421, 457, 458, 488, 490, 546, 546, 606, 607, 622, 622, 921, 924, 968, 968, 1041, 1044, 1111, 1117]}, "dispersion_cm-1": {"(ζ, 0, 0)": {"ζ = 0": [0, 0, 0, 144, 147, 176, 181, 203, 220, 221, 228, 241, 247, 248, 251, 283, 302, 345, 357, 362, 365, 379, 438, 442, 448, 467, 474, 505, 539, 555, 586, 598, 608, 632, 903, 924, 934, 1022, 1048, 1067, 1069, 1111], "ζ = 1/2*": [105, 105, 140, 157, 166, 171, 184, 189, 197, 203, 225, 258, 270, 273, 275, 280, 284, 302, 310, 332, 377, 392, 433, 453, 456, 475, 485, 493, 545, 551, 585, 599, 626, 629, 921, 926, 943, 1000, 1042, 1082, 1091, 1095], "ζ = 1": [96, 133, 144, 151, 152, 171, 183, 185, 193, 198, 216, 224, 233, 234, 250, 264, 276, 287, 298, 350, 388, 393, 449, 470, 476, 480, 483, 499, 522, 566, 588, 610, 629, 630, 909, 937, 941, 943, 1065, 1075, 1100, 1134]}, "(0, ζ, 0)": {"ζ = 0": [0, 0, 0, 144, 147, 165, 176, 182, 220, 221, 228, 237, 241, 247, 252, 256, 283, 330, 357, 362, 365, 420, 438, 442, 448, 467, 474, 522, 529, 555, 598, 608, 621, 632, 903, 930, 934, 937, 1022, 1067, 1111, 1149], "ζ = 1/2*": [63, 85, 138, 142, 146, 167, 179, 187, 199, 211, 216, 223, 228, 241, 251, 268, 293, 305, 315, 359, 392, 406, 418, 469, 469, 478, 478, 504, 526, 561, 594, 594, 628, 640, 904, 937, 938, 940, 1041, 1071, 1105, 1143], "ζ = 1": [96, 133, 144, 151, 152, 171, 183, 185, 193, 198, 216, 224, 233, 234, 250, 264, 276, 287, 298, 350, 388, 393, 449, 470, 476, 480, 483, 499, 522, 566, 588, 610, 629, 630, 909, 937, 941, 943, 1065, 1075, 1100, 1134]}, "(0, 0, ζ)": {"ζ = 0": [0, 0, 0, 144, 147, 165, 176, 182, 221, 228, 231, 237, 241, 247, 251, 252, 283, 302, 362, 365, 377, 379, 438, 442, 448, 474, 505, 511, 529, 555, 586, 608, 630, 632, 903, 924, 930, 934, 1022, 1048, 1111, 1155], "ζ = 1/4*": [47, 55, 91, 130, 158, 167, 170, 187, 200, 231, 236, 242, 245, 248, 259, 273, 290, 295, 358, 361, 381, 386, 435, 436, 447, 457, 491, 497, 534, 552, 596, 614, 632, 635, 907, 925, 926, 933, 1024, 1040, 1124, 1153], "ζ = 1/2": [92, 92, 110, 110, 159, 159, 172, 172, 221, 221, 234, 234, 262, 262, 280, 280, 293, 293, 354, 354, 391, 391, 430, 430, 437, 437, 484, 484, 544, 544, 611, 611, 636, 636, 916, 916, 930, 930, 1029, 1029, 1144, 1144]}}, "density_of_states": {"bin_width_cm-1": 100, "percent_of_modes": [2, 17, 23, 9, 16, 8, 6, 0, 0, 9, 6, 4]}, "mean_frequency_cm-1": 466, "mean_frequency_by_element_cm-1": {"Li": 361, "Co": 202, "P": 643, "O": 514}, "debye_temperature_of_the_mean_frequency_K": 894, "widest_gap_cm-1": 259, "branch_groups": [{"branches": 30, "range_cm-1": [0, 566], "kinetic_energy_percent": {"O": 52, "Co": 20, "Li": 19}}, {"branches": 4, "range_cm-1": [582, 644], "kinetic_energy_percent": {"O": 74, "P": 19}}, {"branches": 8, "range_cm-1": [903, 1155], "kinetic_energy_percent": {"O": 67, "P": 32}}], "zero_point_energy_meV_per_atom": 86.7, "vibrational_free_energy_meV_per_atom": {"50 K": 87, "100 K": 86, "200 K": 79, "298 K": 66, "600 K": -5, "1000 K": -152}, "vibrational_entropy_J_per_K_mol_atoms": {"50 K": 0.5, "100 K": 3.0, "200 K": 9.6, "298 K": 15.5, "600 K": 29.2, "1000 K": 40.9}, "isochoric_heat_capacity_J_per_K_mol_atoms": {"50 K": 1.6, "100 K": 6.1, "200 K": 12.9, "298 K": 16.8, "600 K": 21.9, "1000 K": 23.7}, "isochoric_specific_heat_at_298_K_J_per_g_K": 0.732, "mean_on_site_force_constant_N_per_m": {"Li": 60, "Co": 172, "P": 1001, "O": 334}, "rms_displacement_along_one_axis_at_298_K_Å": {"Li": 0.124, "Co": 0.073, "P": 0.063, "O": 0.081}, "rms_displacement_along_one_axis_at_0_K_Å": {"Li": 0.089, "Co": 0.041, "P": 0.039, "O": 0.055}, "rms_displacement_by_axis_at_298_K_Å": {"Li": {"a": 0.157, "b": 0.107, "c": 0.1}, "Co": {"a": 0.082, "b": 0.069, "c": 0.068}, "P": {"a": 0.062, "b": 0.06, "c": 0.066}, "O": {"a": 0.085, "b": 0.079, "c": 0.079}}}, "structure": {"cell": {"a": 5.447, "b": 8.168, "c": 6.18, "beta": 90.32}, "sites": [["Li", "4e", 0, 0.3293, 0.25], ["Co", "4a", 0, 0, 0], ["P", "4e", 0, 0.6483, 0.25], ["O", "8f", 0, 0.2469, 0.5459], ["O", "8f", 0.228, 0.4681, 0.7507]], "relaxed_in": "r²SCAN+U (U = 2.3 eV on Co)", "starting_structure": "a calculated one from the Materials Cloud three-dimensional crystals database, as copied in the data set Massive Atomic Diversity"}, "ground_state": {"method": "r²SCAN+U", "program": "dft", "energy_above_hull_meV_per_atom": 0, "magnetic_order": "antiferromagnetic"}, "notes_on_the_results": {"notes": ["The zone's boundary is listed only where a wave doubles the cell. The softest mode there has 50% of its kinetic energy on Co, 31% on O and 14% on P, and moves the atoms mostly along a.", "The forces are those of its calculated antiferromagnetic order at 0 K.", "Its d or f orbitals are ordered, and how its modes split depends on which of their states the search found.", "The remaining notes are on the crystal's structure and ground state.", "The crystal's structure is within 0.1 Å of space group Cmcm.", "The crystal's relaxation began in space group Cmcm with 14 atoms in the primitive cell, and didn't keep that symmetry."]}, "run_times": {"this_property": ["r²SCAN+U single point, 108 runs (spin-polarised): from 19 s (28 atoms, 64 k-points) to 2.2 min (56 atoms, 32 k-points) on 16 vCPUs, summing to 2.0 h.", "PBEsol+U single point, 2 runs (28 atoms, 36 k-points, spin-polarised): 23 to 26 s each on 4 vCPUs (AMD EPYC).", "PBEsol+U search for the lowest filling of the orbitals (28 atoms, 12 k-points, spin-polarised, light settings): 2.4 min on 4 vCPUs (AMD EPYC).", "PBEsol+U relaxation, 2 runs (28 atoms, spin-polarised): 25 s (36 k-points, 8 steps) and 30 s (144 k-points, 2 steps) on 16 vCPUs (AMD EPYC).", "PBEsol+U single point with band energies, 2 runs (28 atoms, 144 k-points, spin-polarised): 16 s (bands at 5 k-points) and 27 s (bands at 98 k-points) on 16 vCPUs (AMD EPYC).", "PBEsol+U DFPT permittivity and Born charges with their ground state (28 atoms, 60 k-points, 96-point k-mesh for the field's response in a reduced basis, spin-polarised): 4.1 min on 16 vCPUs (AMD EPYC).", "phonopy, phonon spectrum and thermal properties from given force constants (14 atoms): 4 s on 4 vCPUs (AMD EPYC).", "phonopy, phonon density of states from given force constants (14 atoms): 3 s on 4 vCPUs (AMD EPYC).", "phonopy, phonon dispersion from given force constants (14 atoms): 2 s on 4 vCPUs (AMD EPYC).", "Together these used 33 vCPU-hours."]}}